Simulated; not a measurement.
{"formula": "SrMnAl4", "space_group": "Pmma", "property": "orbital make-up of the electronic states", "method": {"name": "r²SCAN, with Löwdin's projections of the states", "program": "our DFT code", "known_error": "In our tests on 61 crystals, our DFT code and VASP agreed within 0.05 eV on a centre and 1 point on a share nine times in ten, but another choice of orbitals often changes a share by 10 to 60% of itself, and typically moves a centre by 0.1 eV, or by 0.3 for an early metal's d and 0.7 for a metal's p."}, "notes": ["Our DFT code projects the states on free atoms' orbitals, made orthogonal by Löwdin's method, and our own script averages over energy, so counts and shares are approximate.", "A shell's centre is the mean energy of the middle 80% of its filled states, over all its element's atoms, and its marks are the means around their 10% and 90% points. Its count includes its share of the bonds, so a formally empty shell has one too.", "Energies are from the Fermi level, and states are counted down to −12 eV, or −17 for Al 3p. A shell may have gaps between its marks, so its centre is a mean and needn't be a level. Weight in a distant band can pull a mark far out, and the centre too.", "Densities of states are of both spins, and are converged to about 5%, except beside narrow peaks and in dips. Those at the Fermi level are averaged over about 0.1 eV, so beside a steep edge they take in its tail.", "The rest of the states lies in shells that aren't named, such as most elements' outer s, or in no orbital, as between the atoms. Most metals' empty p shells aren't projected on, so their neighbours' counts and shares take in part of that weight.", "The empty d shell of Sr is projected on for the shares, and not for the counts.", "The d shell of Sr is wide enough to take in part of the neighbours' states, so its weight at the Fermi level can be too high.", "The remaining notes are on the crystal's structure and ground state.", "r²SCAN can give a metal moments that are too large, or that the real one lacks, and can choose the wrong order."], "structure": {"cell": {"a": 7.954, "b": 4.051, "c": 7.363}, "sites": [["Sr", "2e", 0.25, 0, 0.3924], ["Mn", "2e", 0.25, 0, 0.8142], ["Al", "2a", 0, 0, 0], ["Al", "2f", 0.25, 0.5, 0.0461], ["Al", "4j", 0.0628, 0.5, 0.7262]], "relaxed_in": "r²SCAN", "starting_structure": "a calculated one from the Alexandria database"}, "values": {"filled_shells": {"Mn 3d": {"electrons_per_atom": 5.9, "centre_eV": -2.43, "lower_mark_eV": -4.0, "upper_mark_eV": -0.8}, "Al 3p": {"electrons_per_atom": 2.3, "centre_eV": -3.09, "lower_mark_eV": -7.1, "upper_mark_eV": -0.8}}, "states_at_the_fermi_level_per_eV_per_atom": 0.37, "mean_states_per_eV_per_atom_in_ranges_from_the_fermi_level": {"−1.5 to 0 eV": 0.49, "−0.3 to 0 eV": 0.33, "0 to 0.3 eV": 0.42, "0 to 1.5 eV": 0.48}, "shares_at_the_fermi_level_percent": {"Al 3p": 40, "Mn 3d": 36, "Sr 4d": 13, "the rest": 11}, "states_at_the_fermi_level_per_eV_per_atom_of_its_element": {"Sr 4d": 0.29, "Mn 3d": 0.81, "Al 3p": 0.23}}, "ground_state": {"method": "r²SCAN", "program": "our DFT code", "energy_above_hull_meV_per_atom": 75, "magnetic_order": "ferromagnetic"}, "notes_on_the_results": {"notes": ["Within 1.5 eV of the Fermi level the density of states, per eV and atom and averaged over about 0.1 eV, is highest (0.69) at −1.15 eV. Within 1.5 eV of the Fermi level it is lowest (0.31) at +0.40 eV."]}, "run_times": {"this_property": ["Our DFT code, r²SCAN single point with density of states, 2 runs (12 atoms, 225 k-points, 1,296-point k-mesh for the density of states, spin-polarised): 43 to 46 s each on 16 vCPUs (AMD EPYC).", "Of these, the runs added for the analysis of the shells (methods run: r²SCAN) used 11 vCPU-minutes.", "Of these, the runs added for the analysis of the Fermi level (methods run: r²SCAN) used 12 vCPU-minutes.", "A calculation may also rest on runs that weren't added for it."]}}